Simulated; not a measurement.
{"material": "amorphous Ho₂O₃ on InP", "family": "amorphous insulators on silicon, germanium and other cubic channels", "design": {"channel": "InP", "host": "Ho", "guest": null, "share": 0.4, "nitrogen": 0}, "what": "one periodic stack of amorphous Ho₂O₃ and InP(001), with two interfaces", "formula": "Ho54In48O93P40", "method": "A stack is periodic, with two abrupt interfaces on InP(001), and has no native oxide, interlayer, hydrogen or fixed charge. Both of the channel's faces end in In. The insulator has just enough extra anions to take the electrons of the faces' cut bonds. The insulator was melted and quenched between the faces by the learned potential PET-MAD, with every mass set to 25 u, under restraints that keep the channel whole, its back bonds free of anions, the anions apart and the film unpolarised. Then r²SCAN relaxed it for up to about eight steps at one k-point, with the channel's inner planes held, and lined up the two sides by the potentials at their atoms. The insulator's edges are medians over 6 cells of the glass alone, which PET-MAD quenched and r²SCAN relaxed. They are from PBE0 with 1/ε∞ of exact exchange, in one snapshot of PET-MAD's zero-point and 300 K vibrations. The channel's edges are HSE06's at r²SCAN's lattice, with the valence edge raised as spin–orbit coupling raises r²SCAN's. The code is our DFT code, but for the channel's lattice and spin–orbit shift and the glass's ε∞, which are VASP's.", "check_against_measurements": {"summary": "This method failed its check, against internal photoemission from one group on 12 channels and photoemission from seven groups on silicon. Between channels, a change in the insulator's conduction edge over the channel's valence edge was 0.68 eV off (root mean square), where 0.5 was allowed and predicting no change gives 0.70. A change of insulator was 0.69 eV off for electrons, against 0.64, and 0.87 for holes, against 0.92. Without silica, both were about twice as far off as predicting no change. Against internal photoemission, the conduction edges of insulators other than silica lay 0.5 eV too low on silicon, on average, and 0.5 eV too high on germanium. Barriers for holes were 0.7 eV too high on average, and Al₂O₃'s and HfO₂'s on silicon 0.9 to 2.3 eV too high. Nine of the alloy channels weren't compared, SiGe among them. The channel's gap, which the barrier for electrons subtracts, is unchecked, as are the density, the permittivity and the bonds.", "properties": {}}, "known_limit": "Where our DFT code holds a lanthanide's 4f shell in the core, it uses pslibrary's PAW files with an added f projector. That projector was set by agreement with VASP, so a repeat in VASP isn't wholly independent.", "caveats": ["The potential feels no long-range field, and it sets where the ions near the interface end up, and so the interface's dipole. Melting eight pairs again in r²SCAN moved their mean barriers by up to 0.7 eV, and the standard errors leave that out.", "A stack has a gap if r²SCAN gives it over 0.3 eV at its one k-point. The others are averaged in, and the mean is unsound if they are the majority.", "The learned potential treated Ho as Y. DFT has Ho with its 4f shell in the core, so the edges leave out any 4f levels.", "By our own rule, a cell is partly crystallised if its cations' strongest Bragg peak is over half a perfect crystal's. Glassy ones have 0.15 to 0.4 of it, and some lie between.", "The hybrid's gaps of these glasses can miss those of real films by about 2 eV either way. Silica's is 9.9 eV against a measured 8.9 (Afanas'ev and Stesmans, 2000)."], "this_stack": {"electron_barrier_ev": 2.095, "hole_barrier_ev": 1.82, "r2scan_gap_at_one_k_point_ev": 1.722}, "mean_of_all_stacks": {"electron_barrier_ev": 1.942, "hole_barrier_ev": 1.973, "percent_with_a_gap": 100.0}, "partly_crystallised": false, "strongest_bragg_peak_of_the_cations": 0.224, "mean_atom_of_the_channel_faces": {"bonds_to_insulator_anions": 2.25, "bonds_to_insulator_cations": 0.062, "bonds_along_the_face": 0.0, "share_with_under_four_bonds": 0.062}, "largest_force_left_ev_angstrom": 0.121, "quench_ps": 13.8, "structure_from_learned_potential": {"lattice_angstrom": [[11.81, 0.0, 0.0], [0.0, 11.81, 0.0], [0.0, 0.0, 32.99]], "sites_fractional": [["In", 0.0301, 0.0236, 0.4601], ["In", 0.2697, 0.2515, 0.4448], ["In", 0.9913, 0.5029, 0.4524], ["In", 0.2422, 0.7527, 0.4397], ["In", 0.464, 0.0077, 0.4483], ["In", 0.7689, 0.2627, 0.4488], ["In", 0.524, 0.5034, 0.4559], ["In", 0.7253, 0.7448, 0.4494], ["P", 0.1253, 0.3813, 0.4073], ["P", 0.3726, 0.1282, 0.3933], ["P", 0.1116, 0.8845, 0.4034], ["P", 0.3853, 0.6217, 0.4058], ["P", 0.6326, 0.379, 0.4049], ["P", 0.8827, 0.1187, 0.4078], ["P", 0.6165, 0.8866, 0.4055], ["P", 0.8674, 0.6288, 0.4059], ["In", 0.0016, 0.2506, 0.3606], ["In", 0.2438, 0.9952, 0.3559], ["In", 0.9952, 0.7499, 0.3587], ["In", 0.2529, 0.5025, 0.3601], ["In", 0.5074, 0.2568, 0.3568], ["In", 0.7515, 0.0014, 0.3598], ["In", 0.5012, 0.7526, 0.3592], ["In", 0.7518, 0.5028, 0.3577], ["P", 0.125, 0.125, 0.3132], ["P", 0.375, 0.375, 0.3132], ["P", 0.125, 0.625, 0.3132], ["P", 0.375, 0.875, 0.3132], ["P", 0.625, 0.125, 0.3132], ["P", 0.875, 0.375, 0.3132], ["P", 0.625, 0.625, 0.3132], ["P", 0.875, 0.875, 0.3132], ["In", 0.0, 0.0, 0.2685], ["In", 0.25, 0.25, 0.2685], ["In", 0.0, 0.5, 0.2685], ["In", 0.25, 0.75, 0.2685], ["In", 0.5, 0.0, 0.2685], ["In", 0.75, 0.25, 0.2685], ["In", 0.5, 0.5, 0.2685], ["In", 0.75, 0.75, 0.2685], ["P", 0.125, 0.375, 0.2237], ["P", 0.375, 0.125, 0.2237], ["P", 0.125, 0.875, 0.2237], ["P", 0.375, 0.625, 0.2237], ["P", 0.625, 0.375, 0.2237], ["P", 0.875, 0.125, 0.2237], ["P", 0.625, 0.875, 0.2237], ["P", 0.875, 0.625, 0.2237], ["In", 0.0, 0.25, 0.179], ["In", 0.25, 0.0, 0.179], ["In", 0.0, 0.75, 0.179], ["In", 0.25, 0.5, 0.179], ["In", 0.5, 0.25, 0.179], ["In", 0.75, 0.0, 0.179], ["In", 0.5, 0.75, 0.179], ["In", 0.75, 0.5, 0.179], ["P", 0.125, 0.125, 0.1342], ["P", 0.375, 0.375, 0.1342], ["P", 0.125, 0.625, 0.1342], ["P", 0.375, 0.875, 0.1342], ["P", 0.625, 0.125, 0.1342], ["P", 0.875, 0.375, 0.1342], ["P", 0.625, 0.625, 0.1342], ["P", 0.875, 0.875, 0.1342], ["In", 0.0044, 0.997, 0.0868], ["In", 0.2455, 0.2562, 0.0881], ["In", 0.0075, 0.4959, 0.0855], ["In", 0.248, 0.7504, 0.0874], ["In", 0.4969, 0.0031, 0.0896], ["In", 0.7566, 0.244, 0.0904], ["In", 0.4952, 0.5033, 0.0909], ["In", 0.7596, 0.7433, 0.0895], ["P", 0.1464, 0.3858, 0.0353], ["P", 0.3672, 0.1246, 0.0439], ["P", 0.1278, 0.8705, 0.0384], ["P", 0.38, 0.6287, 0.0426], ["P", 0.6163, 0.3643, 0.0509], ["P", 0.8891, 0.1374, 0.0409], ["P", 0.6363, 0.8845, 0.0486], ["P", 0.8827, 0.6231, 0.0415], ["In", 0.0373, 0.2361, 0.9928], ["In", 0.2491, 0.0073, 0.9942], ["In", 0.9923, 0.7686, 0.9879], ["In", 0.2924, 0.5193, 0.9825], ["In", 0.4776, 0.271, 0.0037], ["In", 0.7655, 0.0001, 0.0026], ["In", 0.5387, 0.7359, 0.0071], ["In", 0.737, 0.4916, 0.0097], ["O", 0.1414, 0.1565, 0.48], ["O", 0.1333, 0.0838, 0.7044], ["O", 0.4032, 0.4034, 0.5553], ["O", 0.0013, 0.3376, 0.9433], ["O", 0.3766, 0.3901, 0.4735], ["O", 0.727, 0.0437, 0.94], ["O", 0.527, 0.178, 0.9545], ["O", 0.2579, 0.6345, 0.9353], ["O", 0.6206, 0.5987, 0.9816], ["O", 0.5301, 0.3318, 0.7003], ["O", 0.8594, 0.4764, 0.7946], ["Ho", 0.0342, 0.5036, 0.8171], ["Ho", 0.765, 0.9777, 0.6456], ["O", 0.5541, 0.7788, 0.5715], ["O", 0.9101, 0.0754, 0.6114], ["Ho", 0.7437, 0.7732, 0.5633], ["O", 0.9058, 0.2328, 0.7469], ["Ho", 0.408, 0.5142, 0.8377], ["O", 0.8178, 0.4032, 0.6681], ["Ho", 0.8042, 0.4574, 0.5328], ["O", 0.2496, 0.2842, 0.7463], ["O", 0.4394, 0.2754, 0.6284], ["O", 0.9192, 0.0851, 0.5108], ["Ho", 0.8945, 0.4906, 0.9234], ["Ho", 0.5364, 0.9911, 0.9303], ["Ho", 0.8778, 0.9304, 0.9138], ["O", 0.3806, 0.5711, 0.707], ["Ho", 0.0349, 0.7155, 0.5217], ["Ho", 0.0224, 0.2507, 0.5287], ["Ho", 0.237, 0.2662, 0.8163], ["O", 0.387, 0.1591, 0.8038], ["O", 0.352, 0.8994, 0.5551], ["Ho", 0.077, 0.0614, 0.6428], ["Ho", 0.4929, 0.2708, 0.5145], ["O", 0.5042, 0.8232, 0.9559], ["O", 0.3928, 0.6654, 0.7975], ["O", 0.2544, 0.4292, 0.6318], ["O", 0.8953, 0.0053, 0.7839], ["O", 0.3979, 0.9221, 0.7792], ["O", 0.1501, 0.3843, 0.5498], ["Ho", 0.5364, 0.9421, 0.7312], ["Ho", 0.8665, 0.2562, 0.6329], ["O", 0.2191, 0.4704, 0.8115], ["O", 0.0612, 0.3096, 0.8388], ["O", 0.6094, 0.0613, 0.7769], ["O", 0.2377, 0.1752, 0.8835], ["O", 0.9746, 0.6386, 0.9466], ["Ho", 0.262, 0.4765, 0.7494], ["O", 0.2391, 0.8247, 0.8676], ["Ho", 0.0273, 0.6301, 0.7219], ["O", 0.1888, 0.6565, 0.752], ["Ho", 0.5351, 0.5513, 0.5614], ["O", 0.3825, 0.6397, 0.5357], ["O", 0.1381, 0.127, 0.5681], ["Ho", 0.6473, 0.7094, 0.8526], ["Ho", 0.6949, 0.2251, 0.9118], ["Ho", 0.9774, 0.7637, 0.6352], ["Ho", 0.4968, 0.0177, 0.8269], ["O", 0.3794, 0.146, 0.4824], ["Ho", 0.733, 0.0186, 0.5067], ["Ho", 0.5313, 0.5934, 0.7534], ["O", 0.6802, 0.3048, 0.7733], ["O", 0.799, 0.8181, 0.8723], ["Ho", 0.0957, 0.4934, 0.6051], ["O", 0.7411, 0.3963, 0.953], ["Ho", 0.991, 0.9774, 0.5601], ["Ho", 0.3846, 0.7707, 0.9086], ["O", 0.7401, 0.7815, 0.6333], ["O", 0.613, 0.4319, 0.513], ["Ho", 0.5008, 0.2628, 0.7605], ["Ho", 0.2784, 0.0665, 0.751], ["Ho", 0.2792, 0.7353, 0.7002], ["O", 0.7127, 0.9741, 0.5697], ["O", 0.1526, 0.6275, 0.4762], ["O", 0.5185, 0.8741, 0.8724], ["O", 0.5964, 0.5523, 0.8159], ["O", 0.8046, 0.2564, 0.8613], ["Ho", 0.9605, 0.1558, 0.8247], ["Ho", 0.2575, 0.7815, 0.5919], ["Ho", 0.1643, 0.0044, 0.9013], ["Ho", 0.5463, 0.7583, 0.6434], ["O", 0.1526, 0.6367, 0.5659], ["O", 0.9399, 0.5837, 0.6123], ["Ho", 0.7597, 0.7527, 0.7265], ["Ho", 0.4322, 0.4435, 0.6593], ["O", 0.6597, 0.1883, 0.4916], ["Ho", 0.025, 0.9486, 0.7357], ["Ho", 0.5165, 0.9829, 0.5757], ["O", 0.3162, 0.3823, 0.8746], ["Ho", 0.074, 0.264, 0.7209], ["O", 0.5899, 0.6609, 0.4812], ["O", 0.4911, 0.6254, 0.8881], ["O", 0.9447, 0.7812, 0.7513], ["O", 0.7328, 0.1531, 0.671], ["Ho", 0.797, 0.4064, 0.7362], ["Ho", 0.2957, 0.284, 0.5898], ["Ho", 0.2581, 0.7842, 0.7996], ["Ho", 0.592, 0.5044, 0.9247], ["O", 0.1263, 0.1046, 0.9635], ["Ho", 0.1008, 0.6922, 0.8975], ["O", 0.5727, 0.3557, 0.8842], ["O", 0.5497, 0.9624, 0.5049], ["O", 0.5627, 0.978, 0.6415], ["O", 0.0949, 0.9068, 0.5088], ["Ho", 0.266, 0.0425, 0.5235], ["O", 0.9222, 0.5791, 0.5055], ["O", 0.5476, 0.5681, 0.6292], ["O", 0.0381, 0.2492, 0.6542], ["O", 0.9567, 0.931, 0.6733], ["O", 0.5506, 0.7628, 0.7122], ["O", 0.8983, 0.3539, 0.4811], ["O", 0.724, 0.9415, 0.7129], ["O", 0.1278, 0.6849, 0.6663], ["O", 0.896, 0.334, 0.571], ["Ho", 0.892, 0.8202, 0.8147], ["Ho", 0.7171, 0.4117, 0.8321], ["Ho", 0.2679, 0.5069, 0.5179], ["O", 0.7218, 0.5832, 0.5716], ["O", 0.0449, 0.5062, 0.8834], ["O", 0.0366, 0.6997, 0.832], ["O", 0.0611, 0.4528, 0.7372], ["O", 0.4334, 0.4276, 0.778], ["O", 0.543, 0.1186, 0.8802], ["O", 0.0533, 0.8564, 0.9281], ["O", 0.3282, 0.9688, 0.9381], ["O", 0.9295, 0.8047, 0.5696], ["Ho", 0.7676, 0.1048, 0.7463], ["O", 0.4064, 0.3904, 0.9615], ["Ho", 0.54, 0.1726, 0.6653], ["O", 0.1181, 0.8966, 0.6075], ["O", 0.3439, 0.8808, 0.4686], ["Ho", 0.1351, 0.3436, 0.8974], ["O", 0.3636, 0.7848, 0.6436], ["O", 0.6962, 0.5682, 0.7201], ["Ho", 0.7739, 0.5655, 0.6438], ["O", 0.2012, 0.8832, 0.7414], ["O", 0.741, 0.5494, 0.8852], ["O", 0.8568, 0.8726, 0.9771], ["O", 0.4096, 0.1395, 0.5603], ["Ho", 0.4163, 0.2507, 0.9022], ["O", 0.9888, 0.0339, 0.8734], ["O", 0.7857, 0.8358, 0.4985], ["O", 0.4427, 0.0994, 0.7154], ["O", 0.8816, 0.6691, 0.6842], ["O", 0.7246, 0.7611, 0.7926], ["Ho", 0.4635, 0.7889, 0.5094], ["O", 0.1276, 0.1183, 0.7904]]}, "structure_after_r2scan": {"lattice_angstrom": [[11.81, 0.0, 0.0], [0.0, 11.81, 0.0], [0.0, 0.0, 32.99]], "sites_fractional": [["In", 0.0273, 0.0169, 0.4624], ["In", 0.2677, 0.2467, 0.4476], ["In", 0.9727, 0.4853, 0.4529], ["In", 0.2426, 0.7577, 0.4439], ["In", 0.4668, 0.0081, 0.4524], ["In", 0.7611, 0.2537, 0.4518], ["In", 0.5112, 0.5015, 0.4539], ["In", 0.7142, 0.7379, 0.4528], ["P", 0.1233, 0.3794, 0.4097], ["P", 0.3733, 0.1256, 0.3957], ["P", 0.1118, 0.8833, 0.4045], ["P", 0.38, 0.6254, 0.4057], ["P", 0.6304, 0.3762, 0.4066], ["P", 0.881, 0.1167, 0.4092], ["P", 0.6145, 0.8842, 0.4074], ["P", 0.8617, 0.6265, 0.4081], ["In", 0.9998, 0.2485, 0.3617], ["In", 0.2442, 0.9949, 0.3569], ["In", 0.994, 0.7483, 0.36], ["In", 0.2503, 0.5017, 0.3609], ["In", 0.5054, 0.2545, 0.3578], ["In", 0.7506, 0.9996, 0.361], ["In", 0.5006, 0.7526, 0.3596], ["In", 0.7493, 0.5007, 0.3586], ["P", 0.125, 0.125, 0.3132], ["P", 0.375, 0.375, 0.3132], ["P", 0.125, 0.625, 0.3132], ["P", 0.375, 0.875, 0.3132], ["P", 0.625, 0.125, 0.3132], ["P", 0.875, 0.375, 0.3132], ["P", 0.625, 0.625, 0.3132], ["P", 0.875, 0.875, 0.3132], ["In", 0.0, 0.0, 0.2685], ["In", 0.25, 0.25, 0.2685], ["In", 0.0, 0.5, 0.2685], ["In", 0.25, 0.75, 0.2685], ["In", 0.5, 0.0, 0.2685], ["In", 0.75, 0.25, 0.2685], ["In", 0.5, 0.5, 0.2685], ["In", 0.75, 0.75, 0.2685], ["P", 0.125, 0.375, 0.2237], ["P", 0.375, 0.125, 0.2237], ["P", 0.125, 0.875, 0.2237], ["P", 0.375, 0.625, 0.2237], ["P", 0.625, 0.375, 0.2237], ["P", 0.875, 0.125, 0.2237], ["P", 0.625, 0.875, 0.2237], ["P", 0.875, 0.625, 0.2237], ["In", 0.0, 0.25, 0.179], ["In", 0.25, 0.0, 0.179], ["In", 0.0, 0.75, 0.179], ["In", 0.25, 0.5, 0.179], ["In", 0.5, 0.25, 0.179], ["In", 0.75, 0.0, 0.179], ["In", 0.5, 0.75, 0.179], ["In", 0.75, 0.5, 0.179], ["P", 0.125, 0.125, 0.1342], ["P", 0.375, 0.375, 0.1342], ["P", 0.125, 0.625, 0.1342], ["P", 0.375, 0.875, 0.1342], ["P", 0.625, 0.125, 0.1342], ["P", 0.875, 0.375, 0.1342], ["P", 0.625, 0.625, 0.1342], ["P", 0.875, 0.875, 0.1342], ["In", 0.0042, 0.9964, 0.0857], ["In", 0.2458, 0.2561, 0.0875], ["In", 0.0065, 0.4967, 0.085], ["In", 0.2487, 0.7493, 0.0869], ["In", 0.4985, 0.0013, 0.0893], ["In", 0.7571, 0.2432, 0.0897], ["In", 0.4967, 0.5014, 0.0902], ["In", 0.7594, 0.7434, 0.0887], ["P", 0.1459, 0.3859, 0.0348], ["P", 0.3698, 0.1248, 0.0438], ["P", 0.1274, 0.8682, 0.0374], ["P", 0.3801, 0.6256, 0.0421], ["P", 0.6178, 0.3636, 0.0497], ["P", 0.8863, 0.1345, 0.0393], ["P", 0.6349, 0.8818, 0.0469], ["P", 0.8825, 0.624, 0.0403], ["In", 0.035, 0.2373, 0.9924], ["In", 0.2511, 0.0065, 0.9949], ["In", 0.9935, 0.7653, 0.9851], ["In", 0.2942, 0.5151, 0.9815], ["In", 0.4806, 0.2685, 0.0019], ["In", 0.7627, 0.9956, 0.9998], ["In", 0.5368, 0.7321, 0.0051], ["In", 0.7375, 0.4917, 0.0078], ["O", 0.14, 0.1489, 0.4824], ["O", 0.134, 0.0774, 0.7047], ["O", 0.4028, 0.3993, 0.5576], ["O", 0.0062, 0.3367, 0.942], ["O", 0.3783, 0.39, 0.4766], ["O", 0.7215, 0.0345, 0.9372], ["O", 0.5262, 0.1743, 0.9524], ["O", 0.2586, 0.6266, 0.934], ["O", 0.6185, 0.5953, 0.9791], ["O", 0.5234, 0.33, 0.7001], ["O", 0.8594, 0.46, 0.7947], ["Ho", 0.0337, 0.4944, 0.8161], ["Ho", 0.7636, 0.9721, 0.6467], ["O", 0.5543, 0.778, 0.5746], ["O", 0.9101, 0.0679, 0.6124], ["Ho", 0.7432, 0.7669, 0.5674], ["O", 0.9043, 0.2271, 0.7458], ["Ho", 0.4116, 0.5069, 0.8358], ["O", 0.821, 0.3955, 0.6684], ["Ho", 0.8079, 0.4515, 0.5374], ["O", 0.2498, 0.2787, 0.7462], ["O", 0.4396, 0.2718, 0.6283], ["O", 0.9166, 0.0755, 0.5134], ["Ho", 0.8976, 0.4858, 0.9217], ["Ho", 0.5249, 0.9853, 0.928], ["Ho", 0.8756, 0.9241, 0.9116], ["O", 0.3799, 0.5647, 0.7067], ["Ho", 0.0388, 0.7047, 0.5249], ["Ho", 0.025, 0.2387, 0.5306], ["Ho", 0.2348, 0.2599, 0.8153], ["O", 0.3835, 0.1509, 0.8027], ["O", 0.3499, 0.8917, 0.5588], ["Ho", 0.0756, 0.0517, 0.6439], ["Ho", 0.4924, 0.268, 0.5175], ["O", 0.4955, 0.8186, 0.9546], ["O", 0.4011, 0.6568, 0.7953], ["O", 0.2463, 0.4179, 0.6316], ["O", 0.8955, 1.0, 0.7842], ["O", 0.4011, 0.9166, 0.7764], ["O", 0.153, 0.3717, 0.5491], ["Ho", 0.538, 0.9398, 0.7272], ["Ho", 0.869, 0.2475, 0.6347], ["O", 0.2193, 0.4623, 0.8111], ["O", 0.0602, 0.3053, 0.8386], ["O", 0.6071, 0.0564, 0.7746], ["O", 0.2344, 0.1753, 0.8834], ["O", 0.9747, 0.6338, 0.9444], ["Ho", 0.2614, 0.4698, 0.7494], ["O", 0.2432, 0.7947, 0.8643], ["Ho", 0.0305, 0.6277, 0.7239], ["O", 0.1933, 0.6507, 0.7532], ["Ho", 0.5373, 0.5433, 0.5621], ["O", 0.3808, 0.6386, 0.5429], ["O", 0.1356, 0.1164, 0.5689], ["Ho", 0.6566, 0.6896, 0.8503], ["Ho", 0.6883, 0.2101, 0.908], ["Ho", 0.981, 0.7554, 0.6366], ["Ho", 0.4958, 0.0131, 0.8244], ["O", 0.3775, 0.1461, 0.4857], ["Ho", 0.7284, 0.0111, 0.5122], ["Ho", 0.5331, 0.5824, 0.7515], ["O", 0.677, 0.2983, 0.7717], ["O", 0.7976, 0.8111, 0.8706], ["Ho", 0.0837, 0.4709, 0.6034], ["O", 0.7453, 0.3978, 0.9518], ["Ho", 0.9955, 0.9676, 0.5617], ["Ho", 0.3876, 0.7572, 0.9055], ["O", 0.7382, 0.7745, 0.6362], ["O", 0.6217, 0.4175, 0.5201], ["Ho", 0.4975, 0.2565, 0.7594], ["Ho", 0.2782, 0.061, 0.7503], ["Ho", 0.2803, 0.7302, 0.7017], ["O", 0.7069, 0.9699, 0.5748], ["O", 0.1713, 0.6367, 0.4833], ["O", 0.5045, 0.8771, 0.872], ["O", 0.5992, 0.5387, 0.8135], ["O", 0.7998, 0.2405, 0.8578], ["Ho", 0.9591, 0.1515, 0.8248], ["Ho", 0.2592, 0.7673, 0.5936], ["Ho", 0.1567, 0.0147, 0.9054], ["Ho", 0.5456, 0.744, 0.645], ["O", 0.1499, 0.6203, 0.5691], ["O", 0.9401, 0.5775, 0.6136], ["Ho", 0.7611, 0.7468, 0.7256], ["Ho", 0.4254, 0.4386, 0.6584], ["O", 0.6514, 0.1753, 0.4929], ["Ho", 0.0258, 0.9438, 0.7363], ["Ho", 0.5129, 0.9739, 0.5803], ["O", 0.3195, 0.3793, 0.8737], ["Ho", 0.0743, 0.2567, 0.722], ["O", 0.5776, 0.6504, 0.4847], ["O", 0.4984, 0.6181, 0.8856], ["O", 0.946, 0.778, 0.7507], ["O", 0.7317, 0.1472, 0.6715], ["Ho", 0.7975, 0.3963, 0.7361], ["Ho", 0.2954, 0.2777, 0.5905], ["Ho", 0.271, 0.7783, 0.7981], ["Ho", 0.5959, 0.4958, 0.923], ["O", 0.124, 0.1025, 0.9645], ["Ho", 0.1011, 0.6871, 0.8945], ["O", 0.5739, 0.3477, 0.8832], ["O", 0.546, 0.9579, 0.5099], ["O", 0.5598, 0.9717, 0.6465], ["O", 0.0907, 0.8957, 0.5096], ["Ho", 0.2701, 0.0358, 0.5257], ["O", 0.9285, 0.5677, 0.5077], ["O", 0.5431, 0.5594, 0.6292], ["O", 0.0366, 0.2394, 0.6561], ["O", 0.9582, 0.9249, 0.6741], ["O", 0.5546, 0.7562, 0.7128], ["O", 0.8898, 0.3437, 0.4847], ["O", 0.7265, 0.9357, 0.7137], ["O", 0.1285, 0.6864, 0.6701], ["O", 0.9123, 0.3355, 0.5752], ["Ho", 0.8919, 0.8117, 0.8134], ["Ho", 0.7166, 0.3981, 0.8303], ["Ho", 0.2674, 0.5066, 0.5224], ["O", 0.7228, 0.5802, 0.5739], ["O", 0.0469, 0.5013, 0.8821], ["O", 0.0242, 0.6868, 0.8315], ["O", 0.0634, 0.448, 0.7387], ["O", 0.4324, 0.4198, 0.7774], ["O", 0.5407, 0.1153, 0.8779], ["O", 0.0522, 0.8522, 0.9253], ["O", 0.3258, 0.9761, 0.9377], ["O", 0.9288, 0.7978, 0.5713], ["Ho", 0.7684, 0.0972, 0.7467], ["O", 0.4078, 0.386, 0.9598], ["Ho", 0.5397, 0.1724, 0.6661], ["O", 0.1194, 0.8856, 0.6082], ["O", 0.3433, 0.8839, 0.4737], ["Ho", 0.1391, 0.3443, 0.8957], ["O", 0.3647, 0.7735, 0.6446], ["O", 0.6996, 0.5616, 0.7182], ["Ho", 0.778, 0.5589, 0.6463], ["O", 0.2005, 0.8791, 0.7424], ["O", 0.7421, 0.54, 0.8827], ["O", 0.8585, 0.871, 0.9749], ["O", 0.4065, 0.1308, 0.563], ["Ho", 0.4155, 0.2468, 0.9012], ["O", 0.9868, 0.0371, 0.8752], ["O", 0.7695, 0.8292, 0.5025], ["O", 0.4405, 0.0993, 0.7147], ["O", 0.8861, 0.6623, 0.6851], ["O", 0.7316, 0.745, 0.7915], ["Ho", 0.4607, 0.7857, 0.5142], ["O", 0.1254, 0.1182, 0.7889]]}, "definitions": "The barrier for holes is the channel's valence edge less the insulator's, and that for electrons is the insulator's conduction edge less the channel's. By our own rule, the glass's valence edge passes over one filled level for every 20 anions, which in oxides usually puts it 0.2 to 0.7 eV under the highest, and with nitrogen can put it further. Its conduction edge passes over up to as many empty levels that are spread over fewer than ten atoms.", "run_times": ["r²SCAN and HSE06 on the channel's crystal in our DFT code (8 atoms): 28 s on 16 vCPUs (AMD EPYC).", "melt, quench and vibrations of the glass with PET-MAD, 6 runs (95 atoms): 888 to 1,069 s each on 4 vCPUs (Intel Xeon).", "r²SCAN relaxation of the glass in our DFT code, 6 runs (95 atoms): 86 to 418 s each on 16 vCPUs (AMD EPYC).", "levels of the glass in our DFT code, once with HSE06 and twice with dielectric-dependent PBE0, 6 runs (95 atoms): 182 to 625 s each on 16 vCPUs (AMD EPYC, Intel Xeon).", "melt and quench of the insulator on the channel with PET-MAD, 10 runs (235 atoms): 545 to 1,820 s each on 16 vCPUs (AMD EPYC, Intel Xeon).", "r²SCAN relaxation of the stack in our DFT code, 10 runs (235 atoms): 311 to 745 s each on 16 vCPUs (AMD EPYC, Intel Xeon)."]}